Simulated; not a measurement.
{"formula": "Ti4Ni15Sb", "space_group": "P4/mmm", "property": "optical response and colour of a metal", "method": {"name": "r²SCAN", "program": "dft", "known_error": "In our tests on 21 metals, its reflectance near 633 nm missed the measured one by 4 percentage points in the median, but by 19 to 28 in copper, TiN and AuAl₂, and in an earlier test by 38 in VN."}, "notes": ["The spectrum is that of independent particles, without local fields or spin–orbit coupling. The free electrons' damping isn't calculated, but taken as 0.1 eV. The transitions between bands are smeared by 0.1 eV, and their lifetimes, which would smooth peaks and dips, are left out.", "A reflectance is a flat surface's at normal incidence, and the colour is that of its mirror reflection in daylight. They and ε are means over polarisations. The film is free-standing and has that mean ε, and the sunlight is AM1.5G. The sphere is far smaller than the wavelength, and a value for a range is a mean over photon energy.", "The lowest plasmon is taken as the first energy at which ε₁ rises through zero with an ε₂ under 2, or under 5 if that zero is sharp. The strongest peak of energy loss can lie far higher. Over 8 eV ε₁ often grazes zero, so the plasmon can be many eV wide, and another zero could have counted. Its energy hasn't been tested against measurement."], "values": {"unscreened_plasma_energy_of_free_electrons_eV": 1.85, "least_unscreened_plasma_energy_over_polarisations_eV": 0.58, "polarisation_of_plasmon_and_onset": "across c", "lowest_plasmon_eV": 14.95, "interband_onset_eV": null, "reflectance_percent": {"450 nm": 66, "550 nm": 63, "633 nm": 66, "650 nm": 67}, "permittivity_at_633_nm": {"ε1": -3.3, "ε2": 43}, "interband_ε2": {"0.5 eV": 29, "0.75 eV": 43, "1 eV": 34, "1.25 eV": 49, "1.5 eV": 53, "2 eV": 40, "3 eV": 21, "5 eV": 7.6}, "plasmonic_quality_−ε1/ε2_at_633_nm": 0.08, "colour_CIELAB": {"L*": 84, "a*": 2, "b*": -2, "C*": 3}, "sunlight_absorbed_by_an_opaque_piece_percent": 37, "daylight_through_a_10_nm_film_percent": 11, "width_of_hyperbolic_range_eV": 0.0, "absorption_of_a_small_sphere_in_water_um2_per_um3": {"400 to 700 nm": 8.6, "700 to 1350 nm": 2.1}, "mean_interband_ε2_from_800_to_2500_nm": 43}, "structure": {"cell": {"a": 3.599, "c": 17.959}, "sites": [["Ti", "2g", 0, 0, 0.2038], ["Ti", "2g", 0, 0, 0.4011], ["Ni", "1c", 0.5, 0.5, 0], ["Ni", "2e", 0, 0.5, 0.5], ["Ni", "2h", 0.5, 0.5, 0.2043], ["Ni", "2h", 0.5, 0.5, 0.4015], ["Ni", "4i", 0, 0.5, 0.1066], ["Ni", "4i", 0, 0.5, 0.3032], ["Sb", "1a", 0, 0, 0]], "relaxed_in": "r²SCAN", "starting_structure": "a calculated one from the Alexandria database"}, "ground_state": {"method": "r²SCAN", "program": "dft", "energy_above_hull_meV_per_atom": 18, "magnetic_order": "none"}, "notes_on_the_results": {"notes": ["The free electrons' plasma energy is 1.85 eV (2.2 across c and 0.6 along c). The plasmon is given for light polarised across c, where the crystal conducts best. That polarisation's ε₁ first rises through zero at 0.28 eV, but with an ε₂ of 38 that is too damped to count as a plasmon. The lowest zero that is sharp, or has little loss, is the plasmon at 14.95 eV.", "Up to 8 eV, the mean ε₂ of the transitions between bands has local peaks of 45 at 0.7 eV and 58 at 1.4 eV. For light polarised across c, the ε₂ of the transitions between bands is already over 1 at 0.3 eV, the lowest energy that is looked at, so no onset is given. A clear window, in which it stays under 1 just above the plasmon, is looked for only where the plasmon lies under 5 eV.", "The absorption of a small sphere of it in water has no strong, clear peak between 0.5 and 5 eV, but rises to 70 μm² per μm³ by 5 eV. The sphere's plasmon needs ε₁ near −3.5 and a small ε₂.", "From 1.82 eV to 1.91 eV, ε₁ is negative for one polarisation and positive for another. But to count as hyperbolic it has to be larger in size than ε₂ in both, and no such range is 0.05 eV wide. Within that stretch it comes nearest at 1.87 eV, where ε is 3.6 + 50i across c and −2.6 + 47i along c."]}, "run_times": {"this_property": ["r²SCAN single point with independent-particle optics (20 atoms, 288 k-points, 339 bands, k·p interpolation between the k-points): 9.9 min on 4 vCPUs (Intel Xeon)."]}}